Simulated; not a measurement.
{"material": "amorphous SiZrO₄ on 4H-SiC", "family": "amorphous insulators on GaN and silicon carbide", "design": {"channel": "4H-SiC", "host": "Zr", "guest": "Si", "share": 0.5, "nitrogen": 0}, "what": "one cell of amorphous SiZrO₄", "formula": "Zr18O72Si18", "method": "Quenched from the melt with the learned potential PET-MAD, which also gave the vibrations, and relaxed with its cell in r²SCAN (our DFT code). The gap with vibrations is from one snapshot, so its difference from the gap at rest is noisy. A gap is at Γ. It passes over one filled level for every 20 anions, and up to as many empty ones that are spread over fewer than ten atoms. The optical permittivity is from r²SCAN in VASP.", "check_against_measurements": {"summary": "Barriers for holes were compared with 18 photoemission values from three groups, mostly of simple oxides on GaN. A change of insulator within one group's values was 0.63 eV off, against 1.03 eV for predicting no change, but among the metal oxides alone it was hardly better than predicting no change. Barriers for electrons failed the same check (1.6 eV off, no better than no change), and oxynitrides, the interface's own dipole and the other properties are unchecked.", "properties": {"barrier for holes": {"bar": "missed, with an error in a change of 0.63 eV, where 0.5 was allowed and predicting no change gives 1.03", "least_change_taken_as_resolved": "0.65 eV"}}, "failed": {"barrier for electrons": "an error in a change of 1.63 eV, against a bar of 0.50 and 1.60 for predicting no change"}}, "known_limit": "Against 12 measured cases on GaN and SiC, ten of this method's conduction edges were within about 0.8 eV, as often high as low. MgO's was about 3 eV too low, and that of an oxide of Al and Ti 1.5 eV too high. So a change in the barrier for electrons between insulators was no better than predicting none.", "caveats": ["By our own rule, a cell is partly crystallised if its cations' strongest Bragg peak is over half a perfect crystal's. Glassy ones have 0.15 to 0.4 of it, and some lie between.", "The hybrid's gaps of these glasses can miss those of real films by about 2 eV either way. Silica's is 9.9 eV against a measured 8.9 (Afanas'ev and Stesmans, 2000), and MgO's barriers on GaN are 2.3 eV for holes and 0.1 for electrons, against a measured 1.2 and 2.8 (Supardan and colleagues, 2019)."], "quench_ps": 14.1, "partly_crystallised": false, "density_g_cm3": 3.477, "optical_permittivity_zz": 3.059, "gap_ev": {"r2scan": 4.952, "hse06": 6.082, "dielectric_dependent_pbe0": 7.624, "dielectric_dependent_pbe0_with_vibrations": 7.073}, "cations": {"Si": {"anions_around": 4.0, "median_bond_angstrom": 1.623}, "Zr": {"anions_around": 5.833, "median_bond_angstrom": 2.09}}, "largest_force_left_ev_angstrom": 0.04, "structure_from_learned_potential": {"lattice_angstrom": [[11.63, 0.0, 0.0], [0.0, 11.63, 0.0], [0.0, 0.0, 11.63]], "sites_fractional": [["Zr", 0.98, 0.8051, 0.4977], ["Si", 0.0406, 0.9393, 0.2418], ["Zr", 0.0195, 0.4286, 0.1239], ["O", 0.9762, 0.1795, 0.4297], ["Si", 0.9257, 0.0956, 0.5278], ["O", 0.4127, 0.0049, 0.8466], ["Si", 0.6058, 0.4813, 0.1045], ["O", 0.6301, 0.7074, 0.5276], ["O", 0.4438, 0.7018, 0.998], ["O", 0.9808, 0.6335, 0.8158], ["O", 0.6251, 0.3421, 0.83], ["Zr", 0.585, 0.4949, 0.7457], ["O", 0.6352, 0.0522, 0.6813], ["O", 0.3007, 0.5276, 0.9157], ["O", 0.1162, 0.4723, 0.2779], ["O", 0.8982, 0.5198, 0.257], ["O", 0.0625, 0.8367, 0.3351], ["O", 0.1372, 0.6318, 0.6482], ["Si", 0.0474, 0.1866, 0.3111], ["Zr", 0.9586, 0.6676, 0.9898], ["Si", 0.712, 0.5926, 0.5295], ["Si", 0.8442, 0.4489, 0.3685], ["O", 0.6783, 0.9694, 0.465], ["O", 0.1641, 0.4183, 0.7036], ["Zr", 0.3165, 0.8857, 0.5772], ["O", 0.2185, 0.0347, 0.729], ["O", 0.1049, 0.8881, 0.1288], ["Si", 0.3987, 0.571, 0.003], ["Zr", 0.3063, 0.3435, 0.6088], ["O", 0.0912, 0.2, 0.818], ["O", 0.5347, 0.4365, 0.2161], ["O", 0.7445, 0.5529, 0.3968], ["O", 0.0383, 0.6397, 0.4408], ["O", 0.4998, 0.9435, 0.0576], ["O", 0.1367, 0.8518, 0.5764], ["Zr", 0.0763, 0.6603, 0.2653], ["O", 0.9319, 0.4308, 0.4738], ["Zr", 0.7888, 0.3821, 0.9081], ["O", 0.8337, 0.7776, 0.3805], ["Zr", 0.785, 0.2389, 0.1806], ["Zr", 0.7849, 0.6776, 0.2497], ["O", 0.5703, 0.1605, 0.4989], ["O", 0.37, 0.0339, 0.5107], ["O", 0.9026, 0.4906, 0.0062], ["O", 0.7971, 0.1414, 0.556], ["Zr", 0.48, 0.2434, 0.8199], ["Zr", 0.2052, 0.3878, 0.8722], ["O", 0.0686, 0.8047, 0.9242], ["O", 0.8439, 0.2267, 0.0101], ["O", 0.192, 0.2166, 0.6064], ["O", 0.8292, 0.621, 0.5975], ["Zr", 0.099, 0.7637, 0.74], ["O", 0.6267, 0.939, 0.88], ["O", 0.813, 0.7347, 0.9325], ["O", 0.549, 0.1439, 0.9437], ["O", 0.5204, 0.4929, 0.9896], ["O", 0.9072, 0.9643, 0.224], ["O", 0.3277, 0.2758, 0.8827], ["O", 0.2378, 0.694, 0.2723], ["O", 0.6495, 0.6125, 0.1364], ["O", 0.097, 0.0623, 0.2747], ["Si", 0.4115, 0.4906, 0.2496], ["O", 0.6877, 0.825, 0.2116], ["O", 0.7081, 0.8413, 0.6994], ["Si", 0.1282, 0.1398, 0.6988], ["Zr", 0.5388, 0.7891, 0.1138], ["Si", 0.5893, 0.771, 0.6472], ["O", 0.8241, 0.0239, 0.8041], ["O", 0.2073, 0.4369, 0.4788], ["O", 0.3578, 0.5457, 0.1338], ["O", 0.5846, 0.6697, 0.7436], ["O", 0.723, 0.0998, 0.2401], ["O", 0.4777, 0.847, 0.6371], ["Si", 0.3601, 0.7141, 0.3333], ["Zr", 0.9262, 0.1452, 0.8751], ["Si", 0.2833, 0.9589, 0.8292], ["O", 0.8778, 0.2964, 0.8008], ["O", 0.7769, 0.3393, 0.3204], ["O", 0.3424, 0.7766, 0.454], ["O", 0.9688, 0.2562, 0.2143], ["O", 0.1122, 0.3549, 0.0088], ["O", 0.4212, 0.1918, 0.6664], ["O", 0.0071, 0.0916, 0.6426], ["O", 0.2238, 0.963, 0.9527], ["O", 0.0068, 0.0243, 0.9715], ["O", 0.6415, 0.4875, 0.5879], ["Si", 0.4345, 0.1553, 0.5287], ["Si", 0.0965, 0.9245, 0.9951], ["Si", 0.7045, 0.9678, 0.7689], ["Zr", 0.82, 0.6899, 0.7671], ["O", 0.0836, 0.5892, 0.0979], ["O", 0.7, 0.3817, 0.0802], ["O", 0.42, 0.587, 0.3496], ["O", 0.3292, 0.389, 0.2883], ["O", 0.1608, 0.2602, 0.3348], ["O", 0.9143, 0.9689, 0.4702], ["Si", 0.2047, 0.3889, 0.3447], ["Si", 0.521, 0.0089, 0.9386], ["O", 0.3778, 0.2684, 0.472], ["O", 0.4308, 0.4117, 0.719], ["Si", 0.6716, 0.0796, 0.5473], ["O", 0.7506, 0.5281, 0.8148], ["Zr", 0.7657, 0.9443, 0.318], ["Zr", 0.066, 0.5069, 0.5624], ["O", 0.4437, 0.7851, 0.2478], ["O", 0.9425, 0.803, 0.6749], ["O", 0.2711, 0.8352, 0.7632], ["O", 0.923, 0.7208, 0.1633]]}, "structure_after_r2scan": {"lattice_angstrom": [[11.646, -0.09, -0.546], [-0.09, 11.638, -0.082], [-0.546, -0.082, 11.655]], "sites_fractional": [["Zr", 0.9827, 0.8106, 0.4938], ["Si", 0.0391, 0.9419, 0.242], ["Zr", 0.0212, 0.4294, 0.1335], ["O", 0.9843, 0.1849, 0.4321], ["Si", 0.9209, 0.1018, 0.5169], ["O", 0.4045, 0.0106, 0.8401], ["Si", 0.5924, 0.469, 0.1035], ["O", 0.6266, 0.7149, 0.5147], ["O", 0.4261, 0.6759, 0.9968], ["O", 0.9904, 0.6325, 0.8199], ["O", 0.6322, 0.3488, 0.826], ["Zr", 0.6006, 0.4866, 0.7129], ["O", 0.6535, 0.0452, 0.6566], ["O", 0.2628, 0.5111, 0.9205], ["O", 0.124, 0.4771, 0.292], ["O", 0.8944, 0.5152, 0.2524], ["O", 0.0649, 0.8425, 0.3385], ["O", 0.143, 0.6302, 0.66], ["Si", 0.0502, 0.1924, 0.3168], ["Zr", 0.97, 0.6722, 0.991], ["Si", 0.7053, 0.5984, 0.5078], ["Si", 0.8375, 0.4527, 0.3607], ["O", 0.6685, 0.9771, 0.4347], ["O", 0.133, 0.4073, 0.6965], ["Zr", 0.3247, 0.8776, 0.5837], ["O", 0.1781, 0.0102, 0.7627], ["O", 0.1093, 0.8895, 0.1383], ["Si", 0.3735, 0.5477, 0.0048], ["Zr", 0.2944, 0.3365, 0.6408], ["O", 0.0878, 0.2002, 0.8242], ["O", 0.5341, 0.4337, 0.22], ["O", 0.7405, 0.5597, 0.3777], ["O", 0.0394, 0.6474, 0.4412], ["O", 0.5114, 0.9321, 0.0333], ["O", 0.1443, 0.8468, 0.5782], ["Zr", 0.0826, 0.6664, 0.2731], ["O", 0.9258, 0.437, 0.4725], ["Zr", 0.7942, 0.3855, 0.9107], ["O", 0.8344, 0.7771, 0.3692], ["Zr", 0.7798, 0.2394, 0.1767], ["Zr", 0.7871, 0.6754, 0.2333], ["O", 0.5572, 0.1622, 0.4985], ["O", 0.3703, 0.0348, 0.5478], ["O", 0.902, 0.4965, 0.0118], ["O", 0.7929, 0.1498, 0.529], ["Zr", 0.4782, 0.277, 0.8478], ["Zr", 0.1599, 0.3727, 0.8677], ["O", 0.0728, 0.8121, 0.9277], ["O", 0.8396, 0.2285, 0.0136], ["O", 0.2004, 0.191, 0.6328], ["O", 0.8233, 0.6233, 0.5865], ["Zr", 0.1057, 0.7638, 0.7452], ["O", 0.6279, 0.9662, 0.8618], ["O", 0.8217, 0.7291, 0.9228], ["O", 0.5391, 0.1533, 0.9547], ["O", 0.4877, 0.4582, 0.9932], ["O", 0.9043, 0.9588, 0.2128], ["O", 0.3042, 0.2969, 0.8365], ["O", 0.2442, 0.6971, 0.274], ["O", 0.6379, 0.6031, 0.1228], ["O", 0.0934, 0.0676, 0.2794], ["Si", 0.4174, 0.493, 0.2567], ["O", 0.686, 0.8178, 0.1939], ["O", 0.7171, 0.8408, 0.7019], ["Si", 0.1184, 0.1269, 0.712], ["Zr", 0.5271, 0.7808, 0.1034], ["Si", 0.5991, 0.7675, 0.641], ["O", 0.8335, 0.0272, 0.8119], ["O", 0.2127, 0.4378, 0.4978], ["O", 0.3451, 0.5277, 0.1372], ["O", 0.611, 0.6594, 0.7278], ["O", 0.7228, 0.0974, 0.2272], ["O", 0.4847, 0.8354, 0.6502], ["Si", 0.3734, 0.7275, 0.3266], ["Zr", 0.9316, 0.1492, 0.8954], ["Si", 0.2813, 0.9498, 0.8439], ["O", 0.8922, 0.3018, 0.8178], ["O", 0.7689, 0.3391, 0.3151], ["O", 0.3605, 0.7917, 0.4472], ["O", 0.9659, 0.2621, 0.2204], ["O", 0.093, 0.3426, 0.0177], ["O", 0.4525, 0.1986, 0.696], ["O", 0.9958, 0.0924, 0.6404], ["O", 0.2458, 0.9491, 0.9745], ["O", 0.0341, 0.0362, 0.983], ["O", 0.6348, 0.4886, 0.5519], ["Si", 0.4363, 0.1593, 0.5573], ["Si", 0.1135, 0.9271, 0.0056], ["Si", 0.7123, 0.9727, 0.761], ["Zr", 0.8287, 0.6831, 0.7577], ["O", 0.088, 0.5883, 0.1088], ["O", 0.6899, 0.378, 0.0755], ["O", 0.4437, 0.6056, 0.3392], ["O", 0.3422, 0.4026, 0.3207], ["O", 0.1673, 0.2663, 0.3415], ["O", 0.9087, 0.9739, 0.4574], ["Si", 0.2161, 0.3945, 0.363], ["Si", 0.5233, 0.0167, 0.9272], ["O", 0.3628, 0.2665, 0.5066], ["O", 0.4378, 0.4288, 0.7197], ["Si", 0.6683, 0.0821, 0.5251], ["O", 0.7672, 0.5182, 0.7959], ["Zr", 0.7658, 0.9437, 0.3042], ["Zr", 0.0683, 0.5096, 0.5597], ["O", 0.4406, 0.8004, 0.2354], ["O", 0.9495, 0.8, 0.6671], ["O", 0.28, 0.8276, 0.7745], ["O", 0.928, 0.7182, 0.162]]}, "run_times": ["r²SCAN and HSE06 on the channel's crystal in our DFT code (8 atoms): 8 s on 16 vCPUs (Intel Xeon).", "melt, quench and vibrations of the glass with PET-MAD, 6 runs (108 atoms): 3,154 to 3,234 s each on 4 vCPUs (AMD EPYC).", "r²SCAN relaxation of the glass in our DFT code, 6 runs (108 atoms): 109 to 678 s each on 16 vCPUs (AMD EPYC, Intel Xeon).", "levels of the glass in our DFT code, once with HSE06 and twice with dielectric-dependent PBE0, 6 runs (108 atoms): 219 to 726 s each on 16 vCPUs (AMD EPYC, Intel Xeon).", "melt and quench of the insulator on the channel with PET-MAD, 10 runs (282 atoms): 818 to 1,541 s each on 16 vCPUs (AMD EPYC, Intel Xeon).", "r²SCAN relaxation of the stack in our DFT code, 10 runs (378 atoms): 175 to 393 s each on 16 vCPUs (AMD EPYC, Intel Xeon)."]}